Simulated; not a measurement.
{"formula": "Ag3VF8", "space_group": "C222", "property": "magnetocrystalline anisotropy and orbital moments", "method": {"name": "r²SCAN with spin–orbit coupling, by second variation with a local stand-in for r²SCAN's exchange–correlation kernel in the spins' response", "program": "dft", "known_error": "Our tests hardly cover such a crystal, and so don't give its error."}, "notes": ["These values belong to the calculated collinear order, which may well not be the real one, and another order would have others.", "Orbital moments are means over a site's atoms, within atomic spheres, in second variation, and positive where parallel to the atom's spin.", "The finest k-mesh has 720 points, with 122 empty bands and a smearing of 0.05 eV.", "The anisotropy is for 0 K, and includes the dipolar energy. We haven't tested the orbital moments against measurements.", "An element's sites are numbered as they come in the structure.", "The remaining notes are on the crystal's structure and ground state.", "r²SCAN can choose the wrong magnetic order, or give one to a crystal that really has none."], "caution": "Some of these results are doubtful; see the notes after them.", "values": {"anisotropy_constant_MJ_per_m3": 0.079, "anisotropy_energy_meV_per_magnetic_atom": 0.11, "easy_axis": "b", "hard_axis": "a", "direction_is_clear_of_the_known_error": null, "orbital_moments_μB": {"spins along b": {"Ag1": 0.006, "Ag2": 0.018, "V": -0.016, "F1": -0.001}, "spins along c": {"Ag1": 0.038, "Ag2": 0.007, "V": -0.009, "F1": -0.003}}}, "structure": {"cell": {"a": 5.492, "b": 10.96, "c": 7.077}, "sites": [["Ag", "2a", 0, 0, 0], ["Ag", "4k", 0.25, 0.25, 0.7611], ["V", "2d", 0, 0, 0.5], ["F", "4g", 0, 0.1918, 0], ["F", "4h", 0, 0.1671, 0.5], ["F", "8l", 0.2275, 0.012, 0.682]], "relaxed_in": "r²SCAN", "starting_structure": "a calculated one from the Alexandria database"}, "ground_state": {"method": "r²SCAN", "program": "dft", "energy_above_hull_meV_per_atom": 83, "magnetic_order": "ferrimagnetic", "kind_of_order_is_decided_in_this_method": false}, "notes_on_the_results": {"notes": ["These values may be far off, even in sign, since it is an insulator whose V has 0 of one spin's d orbitals, and none of the other's, over 80% full.", "Spin–orbit coupling is added to the collinear state by second variation. In r²SCAN the spin moments within atomic spheres are Ag1 −0.12, Ag2 −0.04, V 0.27, F1 −0.03 μB. Without spin–orbit coupling, and on a rough k-mesh, the gap is about 0.2 eV.", "The easiest direction comes out as b. Spins along c cost 0.105 meV per magnetic atom more, and along a, the hardest, 0.329. The barrier between the first two is K = 0.079 MJ/m³, to within about 0.033 from the k-points and their smearing. In our tests on insulators semilocal functionals have missed by as much as this K, so which direction is easiest is in some doubt.", "In meV per magnetic atom, the energy along c less that along b is made of +0.105 from spin–orbit coupling in second variation and +0.000 from the dipolar fields of every atom's moment, an anion's too (without a sample's shape). Half the change in each element's spin–orbit energy is Ag +0.087, V +0.022, F −0.001. That splits what two elements cause together equally between them, and would add up to the first part if second order were exact.", "The DFT code's own check of how the spins respond is poor here, so second variation may be far off a self-consistent result.", "The remaining notes are on the crystal's structure and ground state.", "The magnetic order is undecided, since the lowest states are too close to rank with confidence.", "The gap depends on the order: in r²SCAN and on the same k-points, another state, with opposed spins and no net moment, has a gap that is 0.06 eV wider.", "In r²SCAN, a gap as narrow as this crystal's is often half the real one, or less."]}, "run_times": {"this_property": ["r²SCAN single point with force-theorem magnetic anisotropy (12 atoms, 90 k-points, spin-polarised): 2.3 min on 4 vCPUs (AMD EPYC).", "r²SCAN single point with force-theorem magnetic anisotropy (12 atoms, 90 k-points, 720-point k-mesh for the non-self-consistent bands, spin-polarised): 2.1 min on 16 vCPUs (AMD EPYC).", "pymatgen, Ewald sums of magnetic dipoles: 1 s on 4 vCPUs (Intel Xeon).", "Together these used 44 vCPU-minutes."]}}